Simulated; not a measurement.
{"formula": "CdSiAs2", "space_group": "I-42d", "property": "the electronic permittivity and Born charges in a chosen functional, on the same structure", "method": {"name": "the electrons' response, starting from the crystal as relaxed in r²SCAN", "program": "our DFT code", "settings": {"functional": "pbesol"}, "run_in": "PBEsol", "as_run": ["Our DFT code calculated the response to a field by perturbation theory in PBEsol, on the structure from r²SCAN."], "by_quantity": ["birefringence: PBEsol, on the structure from r²SCAN, of the electrons alone, at long wavelengths; in size", "electronic permittivity: PBEsol, on the structure from r²SCAN", "refractive index: PBEsol, on the structure from r²SCAN, of the electrons alone, at long wavelengths"], "in_general": "Perturbation theory in the chosen functional, with no U, gives the electrons' response to a uniform field, with local fields and exchange and correlation. The structure and magnetic order stay the ground state's, so a difference between functionals is the electrons' alone. Against about 20 crystals' measurements, the mean permittivity in PBEsol was typically 10% high, in r²SCAN 4% high and in HSE06 2% off, more at narrow gaps. Our DFT code, or in a repeat VASP, gives the permittivity and the Born charges, and our own scripts impose the crystal's symmetry and the charges' sum rule, and take square roots for the indices."}, "notes": ["Our DFT code calculated the response to a field by perturbation theory in PBEsol, on the structure from r²SCAN."], "values": {"electronic_permittivity_in_PBEsol": 13.95, "refractive_index_in_PBEsol": 3.736, "birefringence_in_PBEsol": 0.017}, "structure": {"cell": {"a": 5.918, "c": 10.937}, "sites": [["Cd", "4a", 0, 0, 0], ["Si", "4b", 0, 0, 0.5], ["As", "8d", 0.2905, 0.25, 0.125]], "relaxed_in": "r²SCAN", "starting_structure": "a calculated one from the Materials Project"}, "notes_on_the_results": {"notes": ["Electronic permittivity ε∞, with the ions held: 13.91 in the plane of a and b and 14.04 along c, with a mean of 13.95. Well below the gap and above the vibrations, the mean gives a refractive index of 3.736, and the birefringence is 0.017, with the higher index for a field along c.", "Born charges in e, as means over directions: Cd +2.17 (principal values +1.79, +2.36 and +2.36), Si +1.97, As −2.07 (principal values −2.29, −2.13 and −1.79)."]}, "run_times": {"this_calculation": ["Our DFT code, PBEsol single point (8 atoms, 147 k-points): 9 s on 4 vCPUs (AMD EPYC).", "Our DFT code, PBEsol DFPT permittivity and Born charges with their ground state (8 atoms, 147 k-points, further k-points of its own for the field's response): 74 s on 4 vCPUs (AMD EPYC).", "Together these used 5.5 vCPU-minutes."]}}